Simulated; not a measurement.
{"series": "Adatoms on monolayer 1T-HfSe₂", "what_changes": "the adatom", "about": "These values are gathered from the members' own records, and the series may have further members that aren't given here. A pair of members is compared in the methods that have both. The methods disagree on it if two put it in opposite orders, each by more than any stated margin, and it's otherwise too close to tell if one is within that margin. Signs are counted likewise. A percentage is null where the mean size is within the margin. Agreement between methods doesn't show that they're right.", "quantities": [{"quantity": "barrier for hopping, in the easiest direction, in eV", "methods_and_checks": ["Plane-wave PAW in the DFT code. Sites and paths were searched on a learned potential that was corrected to each member's first method, and were converged in every semilocal one, while any hybrid's values are single points. A barrier for hopping is the highest saddle on the lowest route that was found from the adatom's lowest site to a copy of it, less that site's energy. On flat faces, mostly of metals, r²SCAN+rVV10's barriers have a median error of 26% against 87 measurements, which misses our mark of 20%. Only 9 of them weren't on metals."], "members": [{"member": "H", "note": "Its own record lists a doubt.", "r²SCAN+rVV10": 0.252, "rev-vdW-DF2": 0.204, "PBEsol": 0.171, "HSE06": 0.284}, {"member": "B", "note": "Its own record lists a doubt.", "r²SCAN+rVV10": 0.482, "rev-vdW-DF2": 0.59, "PBEsol": 0.793, "HSE06": 0.461}, {"member": "F", "note": "Its own record lists a doubt.", "r²SCAN+rVV10": 0.841, "rev-vdW-DF2": 0.798, "PBEsol": 0.814, "HSE06": 0.878}, {"member": "Na", "note": "Its own record lists a doubt.", "r²SCAN+rVV10": 0.134, "rev-vdW-DF2": 0.118, "PBEsol": 0.124, "HSE06": 0.124}, {"member": "Mg", "note": "Its own record lists a doubt.", "r²SCAN+rVV10": 0.377, "rev-vdW-DF2": 0.382, "PBEsol": 0.539, "HSE06": 0.302}, {"member": "Al", "note": "Its own record lists a doubt.", "r²SCAN+rVV10": 0.174, "rev-vdW-DF2": 0.156, "PBEsol": 0.236, "HSE06": 0.165}, {"member": "Si", "note": "Its own record lists a doubt.", "r²SCAN+rVV10": 0.573, "rev-vdW-DF2": 0.553, "PBEsol": 0.606, "HSE06": 0.577}, {"member": "P", "note": "Its own record lists a doubt, and the adatom is only metastable on the surface. A rearranged structure has an adsorption energy of -1.45 eV in r²SCAN+rVV10.", "r²SCAN+rVV10": 0.313, "rev-vdW-DF2": 0.307, "PBEsol": 0.332, "HSE06": 0.305}, {"member": "S", "r²SCAN+rVV10": 0.53, "rev-vdW-DF2": 0.492, "PBEsol": 0.487, "HSE06": 0.586}, {"member": "Cl", "note": "Its own record lists a doubt.", "r²SCAN+rVV10": 0.551, "rev-vdW-DF2": 0.705, "PBEsol": 0.779, "HSE06": 0.406}, {"member": "V", "note": "Its own record lists a doubt.", "r²SCAN+rVV10": 0.722, "rev-vdW-DF2": 0.931, "PBEsol": 1.05}, {"member": "Cr", "note": "Its own record lists a doubt.", "r²SCAN+rVV10": 0.509, "HSE06": 0.349}, {"member": "Mn", "note": "Its own record lists a doubt.", "r²SCAN+rVV10": 0.543, "HSE06": 0.476}, {"member": "Fe", "note": "Its own record lists a doubt.", "r²SCAN+rVV10": 1.06, "rev-vdW-DF2": 1.142, "PBEsol": 1.273, "HSE06": 0.749}, {"member": "Co", "note": "Its own record lists a doubt.", "r²SCAN+rVV10": 0.763, "rev-vdW-DF2": 0.903, "PBEsol": 1.064, "HSE06": 0.453}, {"member": "Ni", "note": "Its own record lists a doubt.", "r²SCAN+rVV10": 0.965, "rev-vdW-DF2": 0.888, "PBEsol": 1.035, "HSE06": 0.943}, {"member": "Cu", "note": "Its own record lists a doubt.", "r²SCAN+rVV10": 0.595, "rev-vdW-DF2": 0.536, "PBEsol": 0.688, "HSE06": 0.449}, {"member": "Zn", "r²SCAN+rVV10": 0.048, "rev-vdW-DF2": 0.031, "PBEsol": 0.12, "HSE06": 0.004}, {"member": "Ga", "note": "Its own record lists a doubt.", "r²SCAN+rVV10": 0.143, "rev-vdW-DF2": 0.135, "PBEsol": 0.189, "HSE06": 0.132}, {"member": "Ge", "note": "Its own record lists a doubt.", "r²SCAN+rVV10": 0.602, "rev-vdW-DF2": 0.519, "PBEsol": 0.582, "HSE06": 0.694}, {"member": "Y", "note": "Its own record lists a doubt.", "r²SCAN+rVV10": 0.758, "rev-vdW-DF2": 0.781, "PBEsol": 0.855, "HSE06": 0.74}, {"member": "Zr", "note": "Its own record lists a doubt.", "r²SCAN+rVV10": 0.88, "rev-vdW-DF2": 0.843, "PBEsol": 0.931, "HSE06": 0.916}, {"member": "Nb", "note": "Its own record lists a doubt.", "r²SCAN+rVV10": 1.142, "rev-vdW-DF2": 1.074, "HSE06": 1.178}, {"member": "Mo", "note": "Its own record lists a doubt.", "r²SCAN+rVV10": 1.165, "rev-vdW-DF2": 0.987, "PBEsol": 1.018, "HSE06": 1.174}, {"member": "Ru", "note": "Its own record lists a doubt.", "r²SCAN+rVV10": 0.948, "rev-vdW-DF2": 0.569, "PBEsol": 0.609, "HSE06": 1.061}, {"member": "Rh", "note": "Its own record lists a doubt.", "r²SCAN+rVV10": 0.644, "rev-vdW-DF2": 0.756, "PBEsol": 0.895, "HSE06": 0.69}, {"member": "Pd", "r²SCAN+rVV10": 0.717, "rev-vdW-DF2": 0.72, "PBEsol": 0.877, "HSE06": 0.651}, {"member": "Ag", "note": "Its own record lists a doubt.", "r²SCAN+rVV10": 0.216, "rev-vdW-DF2": 0.213, "PBEsol": 0.256, "HSE06": 0.189}, {"member": "In", "note": "Its own record lists a doubt.", "r²SCAN+rVV10": 0.115, "rev-vdW-DF2": 0.112, "PBEsol": 0.139, "HSE06": 0.108}, {"member": "Sn", "note": "Its own record lists a doubt.", "r²SCAN+rVV10": 0.464, "rev-vdW-DF2": 0.452, "PBEsol": 0.495, "HSE06": 0.468}, {"member": "Sb", "note": "Its own record lists a doubt.", "r²SCAN+rVV10": 0.233, "rev-vdW-DF2": 0.272, "PBEsol": 0.409, "HSE06": 0.313}, {"member": "Hf", "note": "Its own record lists a doubt.", "r²SCAN+rVV10": 0.716, "rev-vdW-DF2": 0.703, "PBEsol": 0.803, "HSE06": 0.766}, {"member": "Ta", "note": "Its own record lists a doubt.", "r²SCAN+rVV10": 0.816, "rev-vdW-DF2": 0.77, "PBEsol": 0.834, "HSE06": 0.781}, {"member": "W", "r²SCAN+rVV10": 1.044, "rev-vdW-DF2": 0.954, "PBEsol": 1.053, "HSE06": 1.193}, {"member": "Re", "r²SCAN+rVV10": 0.528, "rev-vdW-DF2": 0.432, "PBEsol": 0.519, "HSE06": 0.526}, {"member": "Os", "note": "Its own record lists a doubt, and the adatom is only metastable on the surface.", "r²SCAN+rVV10": 0.679, "HSE06": 0.7}, {"member": "Ir", "note": "Its own record lists a doubt.", "r²SCAN+rVV10": 0.414, "rev-vdW-DF2": 0.497, "PBEsol": 0.621, "HSE06": 0.37}, {"member": "Pt", "r²SCAN+rVV10": 0.603, "rev-vdW-DF2": 0.541, "PBEsol": 0.639, "HSE06": 0.633}, {"member": "Au", "note": "Its own record lists a doubt.", "r²SCAN+rVV10": 0.175, "rev-vdW-DF2": 0.155, "PBEsol": 0.268, "HSE06": 0.168}, {"member": "Pb", "note": "Its own record lists a doubt.", "rev-vdW-DF2": 0.413, "PBEsol": 0.459}, {"member": "Bi", "note": "Its own record lists a doubt.", "r²SCAN+rVV10": 0.03, "rev-vdW-DF2": 0.146, "PBEsol": 0.396}]}, {"quantity": "adsorption energy, in eV", "methods_and_checks": ["Plane-wave PAW in the DFT code. Sites and paths were searched on a learned potential that was corrected to each member's first method, and were converged in every semilocal one, while any hybrid's values are single points. An adsorption energy is from the clean slab and the free atom, and is negative where the atom binds. Against 26 measured adsorption energies of metal atoms, nearly all on metals, r²SCAN+rVV10's median error is 26% (0.53 eV; always guessing the measured median gives 15%), and it binds too strongly in 21. That misses our mark of 10%."], "members": [{"member": "H", "note": "Its own record lists a doubt.", "r²SCAN+rVV10": -1.109, "rev-vdW-DF2": -1.361, "PBEsol": -1.435, "HSE06+D3(BJ)": -0.995}, {"member": "B", "note": "Its own record lists a doubt.", "r²SCAN+rVV10": -3.195, "rev-vdW-DF2": -3.538, "PBEsol": -4.378, "HSE06+D3(BJ)": -3.265}, {"member": "C", "note": "Its own record lists a doubt, and the adatom is only metastable on the surface. A rearranged structure has an adsorption energy of -3.89 eV in r²SCAN+rVV10.", "r²SCAN+rVV10": -3.431, "rev-vdW-DF2": -3.93, "PBEsol": -4.527, "HSE06+D3(BJ)": -3.527}, {"member": "N", "note": "Its own record lists a doubt, and the adatom is only metastable on the surface. A rearranged structure has an adsorption energy of -3.68 eV in r²SCAN+rVV10.", "r²SCAN+rVV10": -1.619, "rev-vdW-DF2": -2.169, "PBEsol": -2.547, "HSE06+D3(BJ)": -1.587}, {"member": "O", "note": "Its own record lists a doubt, and the adatom is only metastable on the surface. A rearranged structure has an adsorption energy of -4.67 eV in r²SCAN+rVV10.", "r²SCAN+rVV10": -3.362, "rev-vdW-DF2": -4.191, "PBEsol": -4.516, "HSE06+D3(BJ)": -2.658}, {"member": "F", "note": "Its own record lists a doubt.", "r²SCAN+rVV10": -2.984, "rev-vdW-DF2": -3.459, "PBEsol": -3.635, "HSE06+D3(BJ)": -2.562}, {"member": "Na", "note": "Its own record lists a doubt.", "r²SCAN+rVV10": -2.294, "rev-vdW-DF2": -2.148, "PBEsol": -2.303, "HSE06+D3(BJ)": -2.282}, {"member": "Mg", "note": "Its own record lists a doubt.", "r²SCAN+rVV10": -1.352, "rev-vdW-DF2": -1.154, "PBEsol": -1.584, "HSE06+D3(BJ)": -1.205}, {"member": "Al", "note": "Its own record lists a doubt.", "r²SCAN+rVV10": -2.302, "rev-vdW-DF2": -2.431, "PBEsol": -2.764, "HSE06+D3(BJ)": -2.378}, {"member": "Si", "note": "Its own record lists a doubt.", "r²SCAN+rVV10": -2.298, "rev-vdW-DF2": -2.673, "PBEsol": -3.211, "HSE06+D3(BJ)": -2.351}, {"member": "P", "note": "Its own record lists a doubt, and the adatom is only metastable on the surface. A rearranged structure has an adsorption energy of -1.45 eV in r²SCAN+rVV10.", "r²SCAN+rVV10": -1.134, "rev-vdW-DF2": -1.516, "PBEsol": -1.975, "HSE06+D3(BJ)": -1.335}, {"member": "S", "r²SCAN+rVV10": -2.193, "rev-vdW-DF2": -2.438, "PBEsol": -2.792, "HSE06+D3(BJ)": -2.376}, {"member": "Cl", "note": "Its own record lists a doubt.", "r²SCAN+rVV10": -1.199, "rev-vdW-DF2": -1.541, "PBEsol": -1.722, "HSE06+D3(BJ)": -1.027}, {"member": "V", "note": "Its own record lists a doubt.", "r²SCAN+rVV10": -3.116, "rev-vdW-DF2": -3.613, "PBEsol": -4.198, "HSE06+D3(BJ)": -2.962}, {"member": "Cr", "note": "Its own record lists a doubt.", "r²SCAN+rVV10": -2.209, "HSE06+D3(BJ)": -2.195}, {"member": "Mn", "note": "Its own record lists a doubt.", "r²SCAN+rVV10": -2.178, "HSE06+D3(BJ)": -1.817}, {"member": "Fe", "note": "Its own record lists a doubt.", "r²SCAN+rVV10": -3.371, "rev-vdW-DF2": -3.622, "PBEsol": -4.376, "HSE06+D3(BJ)": -2.502}, {"member": "Co", "note": "Its own record lists a doubt.", "r²SCAN+rVV10": -3.313, "rev-vdW-DF2": -3.783, "PBEsol": -4.617, "HSE06+D3(BJ)": -2.488}, {"member": "Ni", "note": "Its own record lists a doubt.", "r²SCAN+rVV10": -4.008, "rev-vdW-DF2": -4.248, "PBEsol": -5.008, "HSE06+D3(BJ)": -3.198}, {"member": "Cu", "note": "Its own record lists a doubt.", "r²SCAN+rVV10": -2.899, "rev-vdW-DF2": -2.58, "PBEsol": -3.264, "HSE06+D3(BJ)": -2.49}, {"member": "Zn", "r²SCAN+rVV10": -0.204, "rev-vdW-DF2": -0.172, "PBEsol": -0.256, "HSE06+D3(BJ)": -0.417}, {"member": "Ga", "note": "Its own record lists a doubt.", "r²SCAN+rVV10": -2.196, "rev-vdW-DF2": -2.299, "PBEsol": -2.58, "HSE06+D3(BJ)": -2.258}, {"member": "Ge", "note": "Its own record lists a doubt.", "r²SCAN+rVV10": -2.128, "rev-vdW-DF2": -2.424, "PBEsol": -2.91, "HSE06+D3(BJ)": -2.196}, {"member": "Y", "note": "Its own record lists a doubt.", "r²SCAN+rVV10": -4.439, "rev-vdW-DF2": -4.628, "PBEsol": -5.287, "HSE06+D3(BJ)": -4.4}, {"member": "Zr", "note": "Its own record lists a doubt.", "r²SCAN+rVV10": -4.461, "rev-vdW-DF2": -5.128, "PBEsol": -5.818, "HSE06+D3(BJ)": -4.792}, {"member": "Nb", "note": "Its own record lists a doubt.", "r²SCAN+rVV10": -4.082, "rev-vdW-DF2": -4.871, "PBEsol": -5.438, "HSE06+D3(BJ)": -4.304}, {"member": "Mo", "note": "Its own record lists a doubt.", "r²SCAN+rVV10": -2.761, "rev-vdW-DF2": -3.785, "PBEsol": -4.299, "HSE06+D3(BJ)": -3.014}, {"member": "Ru", "note": "Its own record lists a doubt.", "r²SCAN+rVV10": -4.346, "rev-vdW-DF2": -4.765, "PBEsol": -5.517, "HSE06+D3(BJ)": -4.094}, {"member": "Rh", "note": "Its own record lists a doubt.", "r²SCAN+rVV10": -4.139, "rev-vdW-DF2": -4.737, "PBEsol": -5.535, "HSE06+D3(BJ)": -3.871}, {"member": "Pd", "r²SCAN+rVV10": -3.616, "rev-vdW-DF2": -3.346, "PBEsol": -3.962, "HSE06+D3(BJ)": -3.271}, {"member": "Ag", "note": "Its own record lists a doubt.", "r²SCAN+rVV10": -1.526, "rev-vdW-DF2": -1.354, "PBEsol": -1.749, "HSE06+D3(BJ)": -1.493}, {"member": "In", "note": "Its own record lists a doubt.", "r²SCAN+rVV10": -2.2, "rev-vdW-DF2": -2.263, "PBEsol": -2.448, "HSE06+D3(BJ)": -2.284}, {"member": "Sn", "note": "Its own record lists a doubt.", "r²SCAN+rVV10": -1.983, "rev-vdW-DF2": -2.31, "PBEsol": -2.686, "HSE06+D3(BJ)": -2.019}, {"member": "Sb", "note": "Its own record lists a doubt.", "r²SCAN+rVV10": -0.461, "rev-vdW-DF2": -0.834, "PBEsol": -1.172, "HSE06+D3(BJ)": -0.747}, {"member": "Hf", "note": "Its own record lists a doubt.", "r²SCAN+rVV10": -4.531, "rev-vdW-DF2": -4.717, "PBEsol": -5.527, "HSE06+D3(BJ)": -4.547}, {"member": "Ta", "note": "Its own record lists a doubt.", "r²SCAN+rVV10": -4.837, "rev-vdW-DF2": -5.143, "PBEsol": -6.004, "HSE06+D3(BJ)": -4.869}, {"member": "W", "r²SCAN+rVV10": -4.053, "rev-vdW-DF2": -4.83, "PBEsol": -5.36, "HSE06+D3(BJ)": -4.235}, {"member": "Re", "r²SCAN+rVV10": -3.687, "rev-vdW-DF2": -4.145, "PBEsol": -4.986, "HSE06+D3(BJ)": -3.404}, {"member": "Os", "note": "Its own record lists a doubt, and the adatom is only metastable on the surface.", "r²SCAN+rVV10": -4.849, "rev-vdW-DF2": -5.188, "PBEsol": -6.041, "HSE06+D3(BJ)": -4.68}, {"member": "Ir", "note": "Its own record lists a doubt.", "r²SCAN+rVV10": -4.912, "rev-vdW-DF2": -5.416, "PBEsol": -6.28, "HSE06+D3(BJ)": -4.782}, {"member": "Pt", "r²SCAN+rVV10": -4.71, "rev-vdW-DF2": -4.697, "PBEsol": -5.397, "HSE06+D3(BJ)": -4.598}, {"member": "Au", "note": "Its own record lists a doubt.", "r²SCAN+rVV10": -1.539, "rev-vdW-DF2": -1.468, "PBEsol": -2.071, "HSE06+D3(BJ)": -1.411}, {"member": "Pb", "note": "Its own record lists a doubt.", "r²SCAN+rVV10": -1.9, "rev-vdW-DF2": -2.245, "PBEsol": -2.578, "HSE06+D3(BJ)": -1.991}, {"member": "Bi", "note": "Its own record lists a doubt.", "r²SCAN+rVV10": -0.303, "rev-vdW-DF2": -0.732, "PBEsol": -1.03, "HSE06+D3(BJ)": -0.48}]}]}